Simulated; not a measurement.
{"formula": "MnCrTe3", "space_group": "R-3", "property": "relaxed structure and formation energy", "method": {"name": "r²SCAN+rVV10", "program": "dft"}, "notes": ["A learned potential took the relaxation's first steps, and DFT finished it. No distortion of lower symmetry was looked for, except any that an order of spins or orbitals brings, so the crystal may be unstable against one.", "The values with spin–orbit coupling rest on a further run, with no atom moved and the spins started along c. All the others leave it out.", "The hull is built from a list of measured and predicted phases of these elements, in the same method. Most of those were relaxed by a learned potential and then loosely by DFT, which in a few left the potential's cell as it was.", "In our tests the cohesive energies of 22 transition metals missed by 0.4 eV per atom on average, and a compound carries its elements' errors in proportion.", "The states at the Fermi level are averaged over about 0.1 eV.", "Our list of phases has no other structure of this formula, so none was compared.", "r²SCAN+rVV10 can give a metal moments that are too large, or that the real one lacks, and can choose the wrong order."], "structure": {"cell": {"a": 6.963, "c": 18.394}, "sites": [["Mn", "6c", 0, 0, 0.1556], ["Cr", "6c", 0, 0, 0.3417], ["Te", "18f", 0.0039, 0.3181, 0.2512]], "relaxed_in": "r²SCAN+rVV10", "before_relaxation": {"source": "a calculated one from the Alexandria database", "space_group": "R-3", "cell": {"a": 6.983, "c": 18.295}, "sites": [["Mn", "6c", 0, 0, 0.157], ["Cr", "6c", 0, 0, 0.3416], ["Te", "18f", 0.0024, 0.3182, 0.2508]]}}, "values": {"formation_energy_eV_per_atom": -0.438, "energy_above_hull_meV_per_atom": 31, "cohesive_energy_eV_per_atom": 3.38, "band_gap_eV": 0.0, "states_at_fermi_level_per_eV_per_atom": 0.28, "unenhanced_sommerfeld_coefficient_mJ_per_K2_per_mol_of_atoms": 0.65, "density_g_per_cm3": 6.32, "volume_Å3_per_atom": 25.75, "magnetic_order": "ferromagnetic", "kind_of_order_is_decided_in_this_method": true, "net_moment_μB_per_formula_unit": 7.03, "formation_energy_with_spin_orbit_eV_per_atom": -0.435, "band_gap_with_spin_orbit_eV": 0.0, "states_at_fermi_level_with_spin_orbit_per_eV_per_atom": 0.29, "dimensions_of_bonding": 3, "is_polar": false, "nearest_neighbours_Å": {"Cr–Te": 2.73, "Mn–Te": 2.76}, "neighbours": {"Mn": "6 Te (3 at 2.76 and 3 at 2.82 Å) [MnTe₆ octahedron, angles 85 to 98°]", "Cr": "6 Te (3 at 2.73 and 3 at 2.76 Å) [CrTe₆ octahedron, angles 85 to 97°]", "Te": "2 Cr at 2.73 and 2.76 Å and 2 Mn at 2.76 and 2.82 Å"}, "shortest_distances_of_other_pairs_Å": {"Mn–Cr": 3.42}, "lowest_mixture_of_other_formulas": [{"formula": "MnCr2Te4", "space_group": "Fd-3m", "share_of_atoms": 0.56, "formation_energy_eV_per_atom": -0.494, "structure_is_by_analogy": true}, {"formula": "Mn2CrTe6", "space_group": "P-31m", "share_of_atoms": 0.36, "formation_energy_eV_per_atom": -0.409, "structure_is_from": "Alexandria"}, {"formula": "MnTe", "space_group": "P4/nmm", "share_of_atoms": 0.08, "formation_energy_eV_per_atom": -0.568, "structure_is_from": "our own calculations"}], "energy_above_that_mixture_meV_per_atom": 31}, "notes_on_the_results": {"notes": ["Through its 6 Te, Mn shares a face with 1 Cr, edges with 3 Mn, and corners with 9 Cr. Through its 6 Te, Cr shares a face with 1 Mn, edges with 3 Cr, and corners with 9 Mn.", "The formation energy is relative to antiferromagnetic δ-Mn (lower in r²SCAN+rVV10 than its usual form), antiferromagnetic bcc Cr and trigonal Te.", "The MnTe in the mixture lies 12 meV per atom below its usual form, which is in space group P6_3/mmc (COD 1537607).", "The relaxed crystal is itself among the listed phases, one from Alexandria.", "Its electrons could fill whole bands, but these overlap the next by at least 0.72 eV."], "on_the_method": {"known_error": "On compounds with a large volume per atom in our tests, it missed measured formation enthalpies by 0.06 eV per atom and volumes by 1.7% on average. Its competing phases and elements may have used any of our builds. Put on one zero, their energies agreed within 0.13 meV per atom in nine of ten, but about one magnetic run in fifty ended in another state."}}, "run_times": {"relaxation_and_ground_state": ["The learned potential PET-OMat, first guess at the structure, which DFT may not use (10 atoms): 10 s on 4 vCPUs (Intel Xeon).", "r²SCAN+rVV10 single point (10 atoms, 50 k-points, spin-polarised): 14 s on 4 vCPUs (AMD EPYC).", "r²SCAN+rVV10 single point, 21 runs (spin-polarised): from 9 s (10 atoms, 6×6×6 k-mesh, light settings) to 81 s (20 atoms, 192 k-points) on 16 vCPUs (AMD EPYC), summing to 12 min.", "r²SCAN+rVV10 relaxation, 4 runs (spin-polarised): from 23 s (10 atoms, 196 k-points, 6 steps) to 2.7 min (20 atoms, 192 k-points, 5 steps) on 16 vCPUs (AMD EPYC), summing to 5.1 min.", "r²SCAN+rVV10 single point with band energies (10 atoms, 7×7×7 k-mesh, bands at 172 k-points, spin-polarised): 26 s on 16 vCPUs (AMD EPYC).", "r²SCAN+rVV10 single point with density of states (10 atoms, 98 k-points, 784-point k-mesh for the density of states, spin-polarised): 19 s on 16 vCPUs (AMD EPYC).", "r²SCAN+rVV10+SOC single point with density of states (10 atoms, 98 k-points, 784-point k-mesh for the density of states): 55 s on 16 vCPUs (AMD EPYC).", "Together these used 4.9 vCPU-hours."]}}